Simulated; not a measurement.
{"formula": "KBa2AsO", "space_group": "P4/mmm", "property": "relaxed structure and formation energy", "method": {"name": "r²SCAN+rVV10", "program": "dft"}, "notes": ["A learned potential took the relaxation's first steps, and DFT finished it. No distortion of lower symmetry was looked for, except any that an order of spins or orbitals brings, so the crystal may be unstable against one.", "The hull is built from a list of measured and predicted phases of these elements, in the same method. Most of those were relaxed by a learned potential and then loosely by DFT, which in a few left the potential's cell as it was.", "The formation energy is relative to bcc K, bcc Ba, grey As and O₂ molecules.", "Our list of phases has no other structure of this formula, so none was compared."], "caution": "Some of these results are doubtful; see the notes after them.", "structure": {"cell": {"a": 5.284, "c": 5.062}, "sites": [["K", "1a", 0, 0, 0], ["Ba", "2e", 0, 0.5, 0.5], ["As", "1c", 0.5, 0.5, 0], ["O", "1b", 0, 0, 0.5]], "relaxed_in": "r²SCAN+rVV10", "before_relaxation": {"source": "a calculated one from the Alexandria database", "space_group": "P4/mmm", "cell": {"a": 5.395, "c": 5.134}, "sites": [["K", "1a", 0, 0, 0], ["Ba", "2e", 0, 0.5, 0.5], ["As", "1c", 0.5, 0.5, 0], ["O", "1b", 0, 0, 0.5]]}}, "values": {"formation_energy_eV_per_atom": -1.703, "energy_above_hull_meV_per_atom": 38, "cohesive_energy_eV_per_atom": 3.96, "band_gap_eV": 0.73, "gap_is_direct": true, "least_direct_gap_eV": 0.73, "density_g_per_cm3": 4.75, "volume_Å3_per_atom": 28.26, "magnetic_order": "none", "dimensions_of_bonding": 3, "is_polar": false, "nearest_neighbours_Å": {"K–O": 2.53, "Ba–O": 2.64, "Ba–As": 3.66}, "neighbours": {"K": "2 O at 2.53 Å (180° apart), 8 Ba at 3.66 Å and 4 As at 3.74 Å [KO₂As₄ octahedron, uneven bonds]", "Ba": "2 O at 2.64 Å (180° apart), 4 K at 3.66 Å and 4 As at 3.66 Å [BaO₂As₄ octahedron]", "As": "8 Ba at 3.66 Å and 4 K at 3.74 Å", "O": "2 K at 2.53 Å and 4 Ba at 2.64 Å"}, "shortest_distances_of_other_pairs_Å": {"Ba–Ba": 3.74}, "lowest_mixture_of_other_formulas": [{"formula": "KBaAs", "space_group": "P6_3/mmc", "share_of_atoms": 0.6, "formation_energy_eV_per_atom": -1.015, "structure_is_by_analogy": true}, {"formula": "BaO", "space_group": "Fm-3m", "share_of_atoms": 0.4, "formation_energy_eV_per_atom": -2.831, "structure_is_from": "the Materials Project"}], "energy_above_that_mixture_meV_per_atom": 38}, "notes_on_the_results": {"notes": ["Through its 4 As and 2 O, Ba shares faces with 4 Ba, edges with 4 Ba, and corners with 14 Ba (Ba–O/As–Ba 119 to 180°). That count leaves out K.", "No moments survive from a start with parallel spins.", "The band gap is direct, at Γ.", "At its size, the gap in r²SCAN+rVV10 is typically 20 to 40% too narrow, by our tests, and can be under half the real one."], "on_the_method": {"known_error": "On compounds with a large volume per atom in our tests, it missed measured formation enthalpies by 0.06 eV per atom and volumes by 1.7% on average. Its competing phases and elements may have used any of our builds. Put on one zero, their energies agreed within 0.13 meV per atom in nine of ten, but about one magnetic run in fifty ended in another state."}}, "run_times": {"relaxation_and_ground_state": ["The learned potential PET-MAD, first guess at the structure, which DFT may not use (5 atoms): 9 s on 4 vCPUs (AMD EPYC).", "r²SCAN+rVV10 single point, 2 runs (5 atoms): 9 s (250 k-points) and 11 s (54 k-points, spin-polarised) on 4 vCPUs (Intel Xeon).", "r²SCAN+rVV10 relaxation (5 atoms, 128 k-points, 5 steps): 12 s on 4 vCPUs (Intel Xeon).", "r²SCAN+rVV10 single point with band energies, 2 runs (5 atoms, 150 k-points): 6 s (bands at 3 k-points) and 11 s (bands at 90 k-points) on 4 vCPUs (Intel Xeon).", "Together these used 3.9 vCPU-minutes."]}}